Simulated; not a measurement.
{"formula": "MgAl3", "space_group": "Pm-3m", "property": "Bader charges", "method": {"name": "r²SCAN, with Bader's analysis of the density", "program": "our DFT code", "known_error": "In our tests on over 100 crystals, our DFT code's and VASP's mean charges of an element differed by 0.01 e in the median, and by about 0.3 e at most, in perchlorates, where our DFT code's match a calculation with all the electrons."}, "notes": ["A Bader charge is not an oxidation state: in a salt it's usually smaller, and in an alloy it also counts how the atoms share the space.", "Our own script averages the atoms' charges, and gives any maximum of the density on a bond between two like atoms of a non-metal or metalloid to those atoms.", "Electrons between the atoms, as in an electride, count as an atom's unless the density has a maximum there."], "structure": {"cell": {"a": 4.104}, "sites": [["Mg", "1a", 0, 0, 0], ["Al", "3c", 0, 0.5, 0.5]], "relaxed_in": "r²SCAN", "starting_structure": "a calculated one from the Open Quantum Materials Database"}, "values": {"mean_charges_e": {"Mg": 1.55, "Al": -0.52}, "mean_basin_volumes_Å3": {"Mg": 5.9, "Al": 21.1}}, "ground_state": {"method": "r²SCAN", "program": "our DFT code", "energy_above_hull_meV_per_atom": 18, "magnetic_order": "none"}, "run_times": {"this_property": ["Our DFT code, r²SCAN single point with Bader charges (4 atoms, 3,456 k-points): 6 s on 4 vCPUs (AMD EPYC)."]}}